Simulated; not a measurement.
{"formula": "AcIrBeN", "space_group": "P4/nmm", "property": "Mössbauer parameters", "of": {"nucleus": "193Ir"}, "method": {"name": "r²SCAN", "program": "dft", "known_error": "These runs use's own PAW data, which differ from the ground state's."}, "notes": ["Spin–orbit coupling is left out, which can move the gradients at and beside Ir. In our tests it moved some heavy elements' by next to nothing, and Bi's in Bi₂Se₃ by over half."], "structure": {"origin_choice": 2, "cell": {"a": 3.903, "c": 8.361}, "sites": [["Ac", "2c", 0.25, 0.25, 0.3312], ["Ir", "2a", 0.75, 0.25, 0], ["Be", "2c", 0.25, 0.25, 0.8396], ["N", "2c", 0.25, 0.25, 0.6444]], "relaxed_in": "r²SCAN", "starting_structure": "a calculated one from the Alexandria database"}, "values": {"sites": {"Ir": {"isomer_shift_mm_per_s": 1.09, "quadrupole_splitting_mm_per_s": 3.13, "Vzz_1e21_V_per_m2": 20.3, "asymmetry": 0, "Vzz_axis": "along c"}}}, "ground_state": {"method": "r²SCAN", "program": "dft", "energy_above_hull_meV_per_atom": 0, "magnetic_order": "none"}, "notes_on_the_results": {"notes": ["The parameters are for atoms at rest. Velocities are for the γ ray of 73 keV. The splitting has the sign of eQVzz, for the ground level's tabulated quadrupole moment Q of +751 mb (Stone, IAEA, INDC(NDS)-0833, 2021).", "By Löwdin's projections in the DFT code, Ir's d orbitals hold 7.98 electrons, and dxy + dx²−y² − (dxz + dyz)/2 − dz² is −0.30, with z along the axis of Vzz. These counts move charge from anions to cations, so they compare only between sites with like neighbours, and to about 0.03 electron. A positive imbalance makes Vzz more positive, but uneven p orbitals, which aren't counted, often outweigh it.", "The isomer shift is against Ir metal, from the density at the nucleus by a straight line that is fitted to the measured shifts of 7 sites. So few sites make the known error itself unsure, and five of them are complex ions, which we calculated in salts of our own choice.", "The remaining notes are on the crystal's structure and ground state.", "Spin–orbit coupling takes the ground state's density of states at the Fermi level from 0.27 to 0.33 per eV per atom."]}, "run_times": {"this_property": ["r²SCAN single point with electric field gradients (8 atoms, 3,072 k-points): 38 s on 4 vCPUs (Intel Xeon).", "r²SCAN single point with electric field gradients on a coarser k-mesh as a check (8 atoms, 1,440 k-points): 19 s on 4 vCPUs (Intel Xeon).", "r²SCAN single point (8 atoms, 648 k-points): 24 s on 4 vCPUs (Intel Xeon).", "Together these used 5.4 vCPU-minutes."]}}